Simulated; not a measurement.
{"material": "amorphous SiO₂/largely crystalline HfO₂ with an oxide layer of Be, at 3.6×10¹⁴ cations/cm²", "family": "thinner and thicker dipole layers between amorphous silica and largely crystalline hafnia", "design": {"dopant": "Be", "codopant": null, "share": 50, "cations": 4}, "added_cations_1e14_per_cm2": {"Be": 3.63}, "method": "Learned potentials made this structure. NEP89 quenched the two films, and PET-MAD relaxed them, and then, with every mass set to 25 u, melted the middle of the stack at 5000 K, held it at 3200 K for 4.5 ps, cooled it to 1400 K in 9 ps and then to 100 K, and relaxed it. r²SCAN at 500 eV (PAW, Γ point, dipole correction) then relaxed it for up to 12 steps, towards 0.12 eV/Å. Atoms tagged 0 stayed where the potentials put them, and those tagged 2 moved as one body. The undoped stacks' and crystalline oxides' values were calculated beforehand in the DFT code, with the same PAW files. A threshold shift is the vacuum step of a blank, which is the same stack with a layer of HfO₂, less this stack's. The blank's layer has as many cations as this one. What HSE06 adds to the blank is taken from a blank with eight. No cell was tested for whether bonds still join the silica to the hafnia.", "check_against_measurements": "At this dose the method failed its check. With La, Al and Y, mean shifts from the blank were 0.165 V off, where predicting no shift gives 0.166, though the three came out in the measured order. From the stack with no layer, which wasn't the check's zero, they were 0.05 V off. The measured values were interpolated or scaled from other doses, and the other elements and quantities are unchecked at this one. No measured shift was compared for Be.", "limits": "There is no silicon channel, gate metal or fixed charge, and the layer was put at the interface by hand. The potentials have no explicit long-range electrostatics. PET-MAD's energies favour large dipoles more than r²SCAN's do, so it probably exaggerates differences between layers. The slab's free faces can set its gap. The melt's height is fixed by an assumed volume for each oxide, which the added thickness mostly repeats.", "note": "This is one small glass. Its step scatters from glass to glass by 0.6 to 1.2 V, depending on the layer, so only the mean of many is a prediction. A state's shares are as the DFT code divides it among the atoms, and another division would give other shares.", "zero_of_the_shifts": "The blank only adds HfO₂ to HfO₂, which should shift nothing, yet its vacuum step lies 0.21 ± 0.05 V from that of the stack with no layer, for an unknown cause. So the zero of these shifts is unsure by about that much, and those from the blank were mostly more negative than the measured ones.", "threshold_shift_of_all_cells_V": {"mean": 0.007, "standard_error": 0.064, "cells": 128, "mean_from_the_stack_with_no_layer": 0.22}, "r2SCAN": {"vacuum_step_hafnia_less_silica_eV": -0.621, "slab_gap_eV": 4.109, "highest_filled_state_shares": {"O": 0.96, "Si": 0.0, "Hf": 0.04, "Be": 0.0}, "lowest_empty_state_shares": {"O": 0.4, "Si": 0.01, "Hf": 0.58, "Be": 0.01}, "threshold_shift_V": 0.33, "largest_force_left_eV_per_angstrom": 0.084, "dopants": {"Be": {"effective_coordination_number": 2.98, "oxygen_bond_angstrom": 1.563, "share_of_its_oxygens_on_Si": 0.45, "share_of_its_oxygens_on_Hf": 0.45}}, "Si_O_Si_bridges": 43, "oxygens_on_one_Si": 10, "O_O_bonds": 0}, "structure_from_the_learned_potentials": {"cell_angstrom": [10.5, 10.5, 27.0], "elements": "O O O O Si O O Si O Si O Si O O O O O Si Si O O Si Si Si O Si O O O Si O O O Si Si O O O Si O Si O O Si O Si O O Si O O O O O Si O O O O O O Si O Si Si O O O Si O O Si O O Hf O O O O O Hf O Hf Hf O O O Hf Hf O Hf Hf O O Hf Hf O O O O O O O O O Hf O O Hf Hf O O O O O O O Hf O O O Hf Hf Hf O Hf Hf O O O Hf O O O Hf O O O Hf O Hf O Hf O Be Be O O Be Be O O", "tags": "11101010110011101010101001111111010100000111000000000001100111001111000111221212221211212222211111112212122121221211212111211122221221122111212211111111", "positions_angstrom": [[2.407, 5.543, 11.442], [7.561, 8.008, 9.848], [6.627, 2.793, 11.572], [5.884, 2.443, 5.535], [0.565, 0.304, 10.691], [0.564, 1.267, 5.45], [6.716, 0.291, 12.072], [8.22, 1.629, 8.335], [9.034, 6.031, 9.214], [3.813, 5.446, 10.474], [4.979, 0.571, 7.301], [3.121, 4.092, 7.718], [1.908, 0.495, 11.619], [0.561, 9.615, 9.605], [1.981, 7.758, 15.359], [8.508, 2.124, 5.296], [8.6, 8.164, 12.235], [9.2, 8.319, 5.912], [1.544, 8.526, 9.003], [8.0, 7.351, 5.306], [5.505, 0.942, 9.85], [5.835, 0.018, 8.554], [7.347, 7.55, 11.426], [1.862, 1.843, 8.812], [3.276, 1.653, 5.666], [4.319, 7.979, 9.008], [8.32, 1.713, 9.948], [3.246, 4.944, 9.066], [8.949, 2.167, 12.718], [1.149, 6.664, 11.383], [8.994, 3.903, 10.766], [1.246, 7.191, 9.88], [7.012, 6.582, 7.583], [8.97, 5.474, 10.723], [3.934, 6.487, 6.205], [3.068, 8.945, 9.33], [9.583, 1.3, 7.532], [5.411, 6.386, 5.511], [4.66, 1.943, 6.485], [0.157, 7.94, 5.263], [6.974, 6.236, 5.982], [1.422, 7.594, 12.674], [3.039, 2.09, 9.918], [8.285, 2.598, 11.312], [1.915, 0.639, 7.721], [9.534, 1.0, 5.928], [1.792, 3.168, 7.85], [2.84, 7.321, 5.346], [8.152, 7.243, 8.544], [7.395, 0.229, 8.147], [2.162, 9.77, 5.46], [4.149, 7.168, 7.647], [7.429, 4.682, 5.664], [3.195, 5.057, 6.43], [1.643, 8.293, 5.843], [1.58, 1.167, 14.533], [4.452, 6.914, 10.22], [9.048, 9.944, 5.661], [7.467, 2.858, 7.577], [7.559, 5.926, 11.407], [4.727, 4.475, 11.278], [5.759, 1.347, 11.383], [4.41, 3.12, 7.574], [1.981, 0.748, 6.075], [2.839, 1.834, 11.529], [0.564, 1.659, 9.772], [5.544, 8.981, 8.814], [2.234, 3.032, 12.427], [7.337, 3.072, 5.969], [9.196, 7.953, 7.515], [1.437, 8.235, 7.44], [2.284, 7.012, 13.958], [9.83, 0.062, 11.612], [7.106, 9.529, 14.504], [2.2, 0.493, 21.309], [0.448, 6.892, 21.733], [4.382, 9.955, 14.924], [2.204, 9.74, 19.725], [3.846, 8.388, 17.99], [5.701, 9.747, 19.721], [9.199, 0.494, 21.307], [5.7, 7.22, 19.922], [8.217, 10.325, 15.959], [5.7, 0.497, 21.306], [7.244, 7.428, 18.137], [9.006, 1.784, 16.005], [5.7, 1.97, 19.916], [4.89, 9.714, 16.906], [7.451, 8.334, 20.205], [7.451, 4.451, 21.678], [5.7, 5.746, 21.31], [0.452, 3.079, 20.207], [3.952, 4.451, 21.682], [0.555, 3.204, 18.045], [9.141, 7.136, 17.644], [2.387, 4.077, 17.628], [6.522, 0.414, 17.061], [2.609, 3.354, 15.749], [4.092, 3.147, 18.137], [9.511, 10.48, 14.379], [0.45, 4.449, 21.678], [9.201, 7.215, 19.912], [9.046, 8.728, 16.55], [7.453, 6.894, 21.732], [1.368, 5.49, 16.612], [7.451, 3.084, 20.204], [2.2, 7.212, 19.919], [5.912, 4.571, 13.703], [3.949, 8.332, 20.209], [9.35, 3.537, 17.075], [7.451, 9.702, 21.68], [0.449, 9.699, 21.676], [7.552, 3.005, 18.004], [2.2, 1.962, 19.917], [8.918, 5.424, 16.78], [3.636, 5.832, 17.724], [3.948, 6.892, 21.737], [8.379, 10.005, 12.797], [9.202, 1.965, 19.917], [6.047, 8.03, 12.224], [3.804, 0.865, 16.989], [3.394, 1.53, 15.172], [3.95, 3.083, 20.207], [5.761, 2.462, 17.302], [5.282, 2.493, 15.348], [2.202, 7.26, 17.254], [2.2, 5.743, 21.31], [5.7, 4.498, 19.723], [3.95, 1.642, 21.733], [3.952, 9.701, 21.682], [5.363, 8.366, 14.078], [7.449, 1.644, 21.731], [9.198, 9.743, 19.722], [1.934, 5.352, 13.973], [5.604, 6.291, 17.531], [9.201, 4.492, 19.721], [0.45, 1.641, 21.736], [10.5, 3.671, 15.218], [10.264, 1.887, 14.305], [3.833, 7.214, 13.639], [9.2, 5.745, 21.304], [5.92, 4.619, 16.529], [0.451, 8.329, 20.204], [2.203, 4.491, 19.726], [1.372, 4.502, 15.262], [5.697, 4.035, 15.03], [4.33, 1.513, 12.157], [10.266, 5.902, 11.59], [2.311, 4.51, 12.687], [5.818, 4.201, 12.293], [0.516, 7.795, 18.111], [5.497, 7.706, 16.034]]}, "structure_after_r2SCAN": {"cell_angstrom": [10.5, 10.5, 27.0], "elements": "O O O O Si O O Si O Si O Si O O O O O Si Si O O Si Si Si O Si O O O Si O O O Si Si O O O Si O Si O O Si O Si O O Si O O O O O Si O O O O O O Si O Si Si O O O Si O O Si O O Hf O O O O O Hf O Hf Hf O O O Hf Hf O Hf Hf O O Hf Hf O O O O O O O O O Hf O O Hf Hf O O O O O O O Hf O O O Hf Hf Hf O Hf Hf O O O Hf O O O Hf O O O Hf O Hf O Hf O Be Be O O Be Be O O", "tags": "11101010110011101010101001111111010100000111000000000001100111001111000111221212221211212222211111112212122121221211212111211122221221122111212211111111", "positions_angstrom": [[2.507, 5.494, 11.439], [7.564, 7.976, 9.848], [6.698, 2.755, 11.561], [5.884, 2.443, 5.535], [0.591, 0.276, 10.703], [0.564, 1.267, 5.45], [6.804, 0.262, 12.087], [8.22, 1.629, 8.335], [9.097, 6.058, 9.173], [3.889, 5.428, 10.452], [4.979, 0.571, 7.301], [3.121, 4.092, 7.718], [1.99, 0.413, 11.552], [0.554, 9.578, 9.623], [2.169, 7.552, 15.386], [8.508, 2.124, 5.296], [8.821, 8.032, 12.115], [9.2, 8.319, 5.912], [1.564, 8.512, 9.011], [8.0, 7.351, 5.306], [5.531, 0.911, 9.869], [5.835, 0.018, 8.554], [7.498, 7.441, 11.4], [1.862, 1.843, 8.812], [3.276, 1.653, 5.666], [4.342, 7.978, 9.004], [8.333, 1.618, 9.949], [3.269, 4.945, 9.059], [9.082, 2.32, 12.661], [1.222, 6.58, 11.382], [9.016, 3.826, 10.51], [1.318, 7.176, 9.905], [7.012, 6.582, 7.583], [9.076, 5.389, 10.632], [3.934, 6.487, 6.205], [3.09, 8.946, 9.322], [9.583, 1.3, 7.532], [5.411, 6.386, 5.511], [4.66, 1.943, 6.485], [0.157, 7.94, 5.263], [6.974, 6.236, 5.982], [1.446, 7.463, 12.716], [3.074, 2.054, 9.881], [8.362, 2.583, 11.258], [1.915, 0.639, 7.721], [9.534, 1.0, 5.928], [1.792, 3.168, 7.85], [2.84, 7.321, 5.346], [8.152, 7.243, 8.544], [7.395, 0.229, 8.147], [2.162, 9.77, 5.46], [4.149, 7.168, 7.647], [7.429, 4.682, 5.664], [3.195, 5.057, 6.43], [1.643, 8.293, 5.843], [1.636, 1.032, 14.406], [4.506, 6.909, 10.209], [9.048, 9.944, 5.661], [7.467, 2.858, 7.577], [7.684, 5.826, 11.375], [4.833, 4.442, 11.2], [5.839, 1.306, 11.394], [4.41, 3.12, 7.574], [1.981, 0.748, 6.075], [2.904, 1.765, 11.49], [0.583, 1.638, 9.788], [5.566, 8.974, 8.791], [2.286, 2.963, 12.364], [7.337, 3.072, 5.969], [9.196, 7.953, 7.515], [1.437, 8.235, 7.44], [2.391, 6.874, 13.938], [9.876, 0.103, 11.677], [7.2, 9.364, 14.465], [2.311, 0.097, 21.24], [0.559, 6.496, 21.664], [4.501, 9.808, 14.83], [2.315, 9.344, 19.656], [4.067, 8.003, 17.928], [5.812, 9.351, 19.652], [9.31, 0.098, 21.238], [5.812, 6.824, 19.853], [8.279, 10.219, 15.912], [5.811, 0.101, 21.236], [7.336, 7.229, 18.063], [9.08, 1.664, 15.939], [5.811, 1.574, 19.846], [4.906, 9.535, 16.861], [7.563, 7.938, 20.136], [7.562, 4.056, 21.609], [5.811, 5.351, 21.241], [0.563, 2.684, 20.138], [4.063, 4.055, 21.613], [0.672, 2.899, 17.976], [9.237, 6.997, 17.543], [2.501, 3.78, 17.564], [6.51, 0.268, 16.958], [2.708, 3.159, 15.658], [4.168, 2.758, 18.056], [9.519, 10.397, 14.302], [0.562, 4.054, 21.609], [9.312, 6.819, 19.843], [9.112, 8.611, 16.473], [7.565, 6.498, 21.663], [1.474, 5.247, 16.602], [7.562, 2.688, 20.135], [2.312, 6.817, 19.85], [5.914, 4.445, 13.68], [4.06, 7.936, 20.14], [9.484, 3.374, 17.043], [7.562, 9.306, 21.611], [0.56, 9.303, 21.607], [7.706, 2.769, 17.958], [2.312, 1.567, 19.848], [9.044, 5.268, 16.74], [3.747, 5.508, 17.697], [4.06, 6.496, 21.668], [8.409, 9.818, 12.761], [9.313, 1.57, 19.848], [6.254, 7.977, 12.229], [3.617, 0.479, 16.881], [3.438, 1.299, 15.097], [4.061, 2.687, 20.138], [5.91, 2.364, 17.229], [5.319, 2.313, 15.299], [2.319, 6.966, 17.263], [2.311, 5.347, 21.241], [5.811, 4.102, 19.654], [4.061, 1.247, 21.664], [4.063, 9.305, 21.613], [5.449, 8.215, 14.052], [7.561, 1.248, 21.662], [9.309, 9.347, 19.653], [2.059, 5.22, 13.963], [5.663, 6.155, 17.482], [9.313, 4.096, 19.652], [0.562, 1.245, 21.667], [10.618, 3.515, 15.179], [10.321, 1.789, 14.217], [3.912, 7.108, 13.515], [9.311, 5.35, 21.235], [6.009, 4.433, 16.492], [0.563, 7.933, 20.135], [2.314, 4.096, 19.657], [1.5, 4.314, 15.225], [5.719, 3.86, 14.992], [4.391, 1.46, 12.144], [10.392, 5.709, 11.511], [2.396, 4.424, 12.655], [5.863, 4.12, 12.26], [0.615, 7.554, 18.043], [5.593, 7.507, 15.941]]}, "run_times": ["melt and quench of 2 cells with the learned potential PET-MAD, 64 runs (152 atoms): 2,042 to 4,110 s each on 4 vCPUs (AMD EPYC, Intel Xeon).", "r²SCAN relaxation, 128 runs (152 atoms): 95 to 919 s each on 16 vCPUs (AMD EPYC, Intel Xeon).", "HSE06 single point, 4 runs (152 atoms): 384 to 696 s each on 16 vCPUs (AMD EPYC, Intel Xeon)."]}